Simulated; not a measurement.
{"formula": "Li3P7", "space_group": "P2_12_12_1", "property": "lattice thermal conductivity", "of": {"temperature_K": 600}, "method": {"name": "the phonons' Boltzmann equation with three-phonon, four-phonon and isotope scattering, and wave-like tunnelling between branches, on forces from r²SCAN", "program": "The DFT code, phono3py 4.13 and FourPhonon 1.3, with our own scripts for the force constants", "known_error": "In our tests near 300 K, some in PBEsol, crystals that were too anharmonic for this method or had imaginary modes came out at 0.3 to 4 times the measured value."}, "notes": ["An element's sites are numbered in the order in which the structure lists them.", "Wavevectors q are in the reciprocal axes of the conventional cell.", "The remaining notes are on the crystal's structure and ground state.", "The gap in r²SCAN is typically 20 to 30% too narrow, by our tests."], "caution": "Some of these results are doubtful; see the notes after them.", "values": {"conductivity_W_per_m_K": null}, "structure": {"cell": {"a": 7.625, "b": 9.831, "c": 10.536}, "sites": [["Li", "4a", 0.0703, 0.0255, 0.0147], ["Li", "4a", 0.0977, 0.801, 0.8093], ["Li", "4a", 0.1508, 0.6929, 0.3161], ["P", "4a", 0.0334, 0.9298, 0.2343], ["P", "4a", 0.0339, 0.9436, 0.566], ["P", "4a", 0.0945, 0.6334, 0.0048], ["P", "4a", 0.1265, 0.2816, 0.0046], ["P", "4a", 0.1366, 0.0483, 0.3882], ["P", "4a", 0.1841, 0.4287, 0.6178], ["P", "4a", 0.218, 0.3747, 0.1805]], "relaxed_in": "r²SCAN", "starting_structure": "a calculated one from the Materials Project"}, "ground_state": {"method": "r²SCAN", "program": "dft", "energy_above_hull_meV_per_atom": 3, "magnetic_order": "none"}, "notes_on_the_results": {"notes": ["The conductivity isn't settled, since at 600 K the calculated widths of its phonons are on average 12.7% of their frequencies, and we trust this perturbation theory only up to 8%. Without four-phonon scattering, whose calculated rates are unsure once they are so high, the mean width would be 6.3%. The fitted force constants give no imaginary phonon.", "The solution itself came to 0.61 W/(m K), as a mean over directions. That and the figures below may be far off, and count as no values. In our tests, crystals that were too anharmonic mostly came out at 0.4 to 0.9 times their measured conductivities, but CuI at 4 times. The force constants were fitted to the forces in 70 randomly displaced supercells, with Born charges found by perturbation theory with r²SCAN.", "By direction, the solution came to 0.63 W/(m K) along a, 0.62 along b and 0.58 along c.", "The heat capacity is 2.01 MJ/(m³ K). In displacements as large as classical thermal motion's, the cubic forces are 25% of the harmonic ones. The strongest bonds set that figure, which says little of a loosely held atom. Over all the modes, most of which carry little heat, the phonons' widths are on average 12.7% of their frequencies, and would be 6.3% without four-phonon scattering. Four-phonon collisions make 32% of the scattering of those that carry the heat.", "Half of the heat is carried by phonons below 30 cm⁻¹, and nine tenths below 83, in a spectrum that reaches 482 and whose widest gap runs from 112 to 156. Half is carried by free paths of over 6.7 nm, in modes that hold 0.32% of the heat capacity. Half is carried by phonons that are faster than 2.3 km/s, and half by those that live longer than 2.9 ps. These medians follow whichever modes still carry the heat, so more scattering can raise them.", "By frequency, 63% of the heat is carried below 40 cm⁻¹, and from there, in steps of 20 cm⁻¹, the shares are 17, 9, 4, 1, 0, 0, 0 and 1%, with 5% above 200. By branch, counted from the lowest at each wavevector, the first 6 carry 23, 39, 12, 3, 2 and 1%, and the other 114 together 19%.", "These are the 8 modes with the largest shares of the heat on this mesh of 125 wavevectors, each with its number of equivalent wavevectors, its frequency, speed and lifetime, and their joint share: branch 2 at q = (0, 1/5, 0), ×2, 21 cm⁻¹, 2.9 km/s, 13 ps, 7.1%; branch 2 at q = (1/5, 0, 0), ×2, 26 cm⁻¹, 2.9 km/s, 9.7 ps, 7.0%; branch 2 at q = (1/5, 0, 1/5), ×4, 30 cm⁻¹, 2.6 km/s, 5.1 ps, 4.7%; branch 3 at q = (0, 1/5, 0), ×2, 29 cm⁻¹, 4.1 km/s, 4.2 ps, 4.5%; branch 2 at q = (0, 1/5, 1/5), ×4, 26 cm⁻¹, 2.7 km/s, 5.3 ps, 4.1%; branch 3 at q = (0, 0, 1/5), ×2, 27 cm⁻¹, 4.0 km/s, 4.4 ps, 4.0%; branch 2 at q = (1/5, 1/5, 1/5), ×8, 32 cm⁻¹, 2.4 km/s, 2.8 ps, 3.5%; branch 1 at q = (1/5, 1/5, 1/5), ×8, 30 cm⁻¹, 2.1 km/s, 3.1 ps, 3.2%. The modes nearest Γ also stand for the longer waves that the mesh misses, so their shares, and those of the lowest frequencies, depend on the mesh. The four-phonon rates are sampled at random, so the lifetime and share of a mode that is scattered mostly that way can be far off.", "It would be 24% higher without four-phonon scattering, the same with one isotope of each element, and the same by relaxation times, which treat every collision as resisting the flow. Tunnelling between modes gives 63% of it, or 0.39 W/(m K), which is left out of the shares of the heat above. Our own correction for the longest sound waves, which phono3py's mesh samples poorly, gives 8% of the conductivity. In grains of 100 nm, whose walls scatter every phonon, it is 0.58 W/(m K), or 95% as much. That includes 0.39 W/(m K) of tunnelling, which was calculated again with the walls' scattering added to the modes' widths. Of the heat in those grains, tunnelling aside, half is carried below 32 cm⁻¹ and nine tenths below 88, and the lowest three branches carry 71%. With tunnelling, the conductivity within such a grain is 0.60 W/(m K) along a, 0.59 along b and 0.56 along c. Tunnelling isn't calculated again for the mean values without four-phonon scattering and with one isotope of each element, but is held at 0.39 W/(m K).", "By the fitted force constants, the lowest optical mode at Γ is 38 cm⁻¹, with 85% of its kinetic energy on P (27% on P4 and 17% on P1) and 15% on Li; and the lowest mode of the waves that double the cell, at q = (0, 0, 1/2), is 37 cm⁻¹, with 92% of its kinetic energy on P (17% on P5 and 15% on P3). Under 40 cm⁻¹ the fit can be off by tens of cm⁻¹, and can hide a weak instability. A mode can be low because its atoms are heavy, so these shares needn't show which atom is held most loosely.", "At 600 K its phonons are strongly damped. Heat then also shifts their frequencies, which is left out, and can change the value by a third or more.", "A separate calculation of its harmonic spectrum, by frozen waves, found no imaginary mode at its own wavevectors."]}, "run_times": {"this_property": ["Drawing of randomly displaced supercells: 5 s on 4 vCPUs (AMD EPYC).", "r²SCAN single point, 74 runs: from 9 s (120 atoms, 4 k-points) to 68 s (200 atoms, 4 k-points) on 16 vCPUs, summing to 33 min.", "r²SCAN DFPT permittivity and Born charges with their ground state (40 atoms, 24 k-points, further k-points of its own for the field's response): 64 s on 16 vCPUs (AMD EPYC).", "phono3py and FourPhonon, phonon Boltzmann transport with three-phonon scattering and randomly sampled four-phonon processes, after a fit of force constants to given forces (40 atoms, 125 three-phonon q-points): 16 min on 16 vCPUs (AMD EPYC).", "Together these used 13 vCPU-hours."]}}